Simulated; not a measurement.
{"formula": "V2Fe3", "space_group": "I4/mmm", "property": "relaxed structure and formation energy", "method": {"name": "r²SCAN", "program": "dft", "known_error": "On magnetic metals in our tests, it missed measured formation enthalpies by 0.08 eV per atom and volumes by 2% on average. Its competing phases and elements may have used any of our builds. Put on one zero, their energies agreed within 0.13 meV per atom in nine of ten, but about one magnetic run in fifty ended in another state."}, "notes": ["A learned potential took the relaxation's first steps, and DFT finished it. No distortion of lower symmetry was looked for, except any that an order of spins or orbitals brings, so the crystal may be unstable against one.", "The hull is built from a list of measured and predicted phases of these elements, in the same method. Most of those were relaxed by a learned potential and then loosely by DFT, which in a few left the potential's cell as it was.", "In our tests the cohesive energies of 22 transition metals missed by 0.4 eV per atom on average, and a compound carries its elements' errors in proportion.", "The states at the Fermi level are averaged over about 0.1 eV.", "A label such as Fe1 counts that element's sites, in the structure's order.", "The formation energy is relative to bcc V and ferromagnetic bcc Fe.", "Our list of phases has no other structure of this formula, so none was compared.", "r²SCAN puts the magnetic metals Cr, Fe and Co too low in energy beside many of their compounds, so one that has been made can seem unstable, most of all where that element is among its competing phases. In our tests, the formation energies of CoSb, Co₂P, Zr₂Co, HfCo₂, FeGe, FeSi and Cr₃Si lay about 0.1 to 0.2 eV per atom above measured ones, but those of Pt's alloys with Cr or Fe (CrPt₃, FePt, FePt₃ and Fe₃Pt) lay about as far below.", "r²SCAN can give a metal moments that are too large, or that the real one lacks, and can choose the wrong order."], "values": {"formation_energy_eV_per_atom": -0.095, "energy_above_hull_meV_per_atom": 25, "cohesive_energy_eV_per_atom": 4.76, "band_gap_eV": 0.0, "states_at_fermi_level_per_eV_per_atom": 0.6, "unenhanced_sommerfeld_coefficient_mJ_per_K2_per_mol_of_atoms": 1.41, "density_g_per_cm3": 7.19, "volume_Å3_per_atom": 12.44, "magnetic_order": "ferrimagnetic", "kind_of_order_is_decided_in_this_method": true, "net_moment_μB_per_formula_unit": 3.97, "dimensions_of_bonding": 3, "is_polar": false, "nearest_neighbours_Å": {"Fe–Fe": 2.51, "V–Fe": 2.52}, "neighbours": {"V": "9 Fe (4 at 2.52, 4 at 2.55 and 1 at 2.83 Å) and 5 V at 2.94 Å", "Fe1": "8 V at 2.55 Å and 6 Fe (2 at 2.89 and 4 at 2.94 Å)", "Fe2": "9 Fe (4 at 2.51, 1 at 2.89 and 4 at 2.94 Å) and 5 V (4 at 2.52 and 1 at 2.83 Å)"}, "lowest_mixture_of_other_formulas": [{"formula": "VFe2", "space_group": "I4/mmm", "share_of_atoms": 0.84, "formation_energy_eV_per_atom": -0.127, "structure_is_by_analogy": true}, {"formula": "V3Fe", "space_group": "P4/mmm", "share_of_atoms": 0.16, "formation_energy_eV_per_atom": -0.085, "structure_is_by_analogy": true}], "energy_above_that_mixture_meV_per_atom": 25}, "structure": {"cell": {"a": 2.941, "c": 14.378}, "sites": [["V", "4e", 0, 0, 0.3977], ["Fe", "2a", 0, 0, 0], ["Fe", "4e", 0, 0, 0.2009]], "relaxed_in": "r²SCAN", "before_relaxation": {"source": "a calculated one from the Alexandria database", "space_group": "I4/mmm", "cell": {"a": 2.905, "c": 14.144}, "sites": [["V", "4e", 0, 0, 0.3976], ["Fe", "2a", 0, 0, 0], ["Fe", "4e", 0, 0, 0.1997]]}}, "notes_on_the_results": {"notes": ["The relaxed crystal is itself among the listed phases, one from Alexandria."]}, "run_times": {"relaxation_and_ground_state": ["The learned potential PET-OMat, first guess at the structure, which DFT may not use (5 atoms): 9 s on 4 vCPUs (AMD EPYC).", "r²SCAN single point (5 atoms, 144 k-points, spin-polarised): 12 s on 4 vCPUs (AMD EPYC).", "r²SCAN relaxation, 2 runs (5 atoms, 675 k-points, 7 steps): 15 s (spin-polarised) and 16 s on 4 vCPUs (AMD EPYC).", "r²SCAN relaxation (10 atoms, 360 k-points, spin-polarised, 12 steps): 31 s on 16 vCPUs (AMD EPYC).", "r²SCAN single point, 19 runs: from 7 s (5 atoms, 800 k-points, light settings) to 36 s (5 atoms, 800 k-points, spin-polarised, light settings) on 4 vCPUs (AMD EPYC), summing to 5.6 min.", "r²SCAN single point, 5 runs (10 atoms, spin-polarised): from 9 s (400 k-points, light settings) to 20 s (864 k-points) on 16 vCPUs (AMD EPYC), summing to 58 s.", "r²SCAN single point with band energies (5 atoms, 1,600 k-points, bands at 312 k-points, spin-polarised): 8 s on 16 vCPUs (AMD EPYC).", "Together these used 52 vCPU-minutes."]}}